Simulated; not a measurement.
{"formula": "LaGaO3", "space_group": "Pm-3m", "property": "phonon-limited carrier mobility", "of": {"carriers": "electrons"}, "method": {"name": "An attempt at the iterated Boltzmann equation with all phonons and electron–phonon matrix elements in PBEsol at the structure given, dipoles and quadrupoles included, on bands that our own script fitted to HSE06's, without spin–orbit coupling", "program": "ABINIT 10.8.3, and our DFT code for HSE06's bands", "known_error": "In our tests it found imaginary phonons in several crystals that exist at 300 K, among them halides of silver and thallium, and cubic perovskites."}, "notes": ["The remaining notes are on the crystal's structure and ground state.", "The gap in r²SCAN is typically 20 to 30% too narrow, by our tests."], "structure": {"cell": {"a": 3.878}, "sites": [["La", "1a", 0, 0, 0], ["Ga", "1b", 0.5, 0.5, 0.5], ["O", "3c", 0, 0.5, 0.5]], "relaxed_in": "r²SCAN", "starting_structure": "a calculated one from the Materials Project"}, "values": {"drift_mobility_300K_cm2_per_V_s": null}, "ground_state": {"method": "r²SCAN", "program": "our DFT code", "energy_above_hull_meV_per_atom": 40, "magnetic_order": "none"}, "notes_on_the_results": {"notes": ["No value is given, since the crystal has imaginary phonons in PBEsol at this structure, which wasn't relaxed in PBEsol. The crystal may distort, or be held by its atoms' own motion, or PBEsol may be wrong at this structure.", "The run's numbers follow all the same, and may be far off. Its mobility at 300 K came out at 62 cm²/(V s). The imaginary phonons, which reach about 26i meV, are left out of the scattering. Real phonons near zero energy scatter too strongly, since nothing here stiffens them as the atoms' own motion would at 300 K.", "The electrons lie in one valley at Γ. The band nearest the gap holds 57% of the electrons, and the next bands hold the rest.", "Averaged over the electrons at 300 K, their conductivity mass is 0.50 mₑ and their density-of-states mass 0.77 mₑ. The mobility and that conductivity mass imply that they lose their momentum every 17 fs.", "With PBEsol's gap widened by 1.39 eV to HSE06's, the electronic permittivity is 4.7. The highest phonon has 96 meV.", "With a third as many wavevectors for the carriers, the mobility is 3% higher.", "The remaining notes are on the crystal's structure and ground state.", "The crystal lies 40 meV per atom above another structure of this formula, a measured one (COD 1526869) in space group Pnma."]}, "run_times": {"this_property": ["ABINIT, PBEsol search for band valleys with its ground state (5 atoms): 2.4 min on 32 vCPUs (AMD EPYC).", "ABINIT, PBEsol DFPT electron–phonon coupling with its ground state and iterative Boltzmann mobilities, completed despite an imaginary phonon (5 atoms, 4×4×4 q-mesh, k-meshes up to 68×68×68 near the band edge): 16 min on 60 vCPUs (Intel Xeon)."]}}